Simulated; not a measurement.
{"formula": "Cr2MnAl", "space_group": "Immm", "property": "plasma frequency and Fermi velocity", "method": {"name": "r²SCAN", "program": "The DFT code and BoltzTraP2 26.3.1", "known_error": "In our tests on 28 metals, its plasma frequencies missed the measured ones by 13% in the median and were mostly too high, most of all in the magnets Fe and FeSn, at 1.7 and 2.6 times the measured."}, "notes": ["BoltzTraP2 interpolated the bands from 784 irreducible k-points. The sums over the Fermi surface are at 300 K, without spin–orbit coupling. The plasma frequency is Drude's, unscreened. All electrons are taken to have one mean free path λ, which isn't calculated. Correlations that make electrons heavier are left out.", "These are the figures of the magnetic order that is given, and can change much with that order.", "The remaining notes are on the crystal's structure and ground state.", "r²SCAN puts the magnetic metals Cr, Fe and Co too low in energy beside many of their compounds, so one that has been made can seem unstable, most of all where that element is among its competing phases.", "r²SCAN can give a metal moments that are too large, or that the real one lacks, and can choose the wrong order.", "r²SCAN's large moments on Cr made several metals' volumes over 5% too large in our tests."], "values": {"plasma_frequency_eV": 2.51, "rms_fermi_velocity_1e5_m_per_s": 2.29, "resistivity_times_mean_free_path_1e-16_ohm_m2": 20.0, "lowest_plasma_frequency_eV": 2.18, "highest_plasma_frequency_eV": 2.66, "resistivity_times_mean_free_path_along_best_axis_1e-16_ohm_m2": 17.2, "resistivity_times_mean_free_path_along_worst_axis_1e-16_ohm_m2": 24.8}, "structure": {"cell": {"a": 3.041, "b": 4.25, "c": 8.615}, "sites": [["Cr", "4i", 0, 0, 0.2419], ["Mn", "2b", 0, 0.5, 0.5], ["Al", "2d", 0.5, 0, 0.5]], "relaxed_in": "r²SCAN", "starting_structure": "a calculated one from the Alexandria database"}, "ground_state": {"method": "r²SCAN", "program": "dft", "energy_above_hull_meV_per_atom": 45, "magnetic_order": "antiferromagnetic"}, "notes_on_the_results": {"notes": ["The plasma frequency is 2.66 eV along a, 2.66 along b and 2.18 along c, with a root mean square of 2.51. On their own k-mesh, these sums have 0.64 states per eV and atom at the Fermi level.", "The resistivity times λ is 17.2 × 10⁻¹⁶ Ω m² along b, 19.3 along a and 24.8 along c, with a harmonic mean of 20.0."]}, "run_times": {"this_property": ["r²SCAN single point with band energies, 5 runs (8 atoms, 792 k-points, spin-polarised): from 14 s (bands at 130 k-points) to 25 s (bands at 784 k-points) on 16 vCPUs (AMD EPYC), summing to 82 s.", "BoltzTraP2, band interpolation and Boltzmann transport, 3 runs (8 atoms, 14 bands): from 5 s (130 irreducible k-points) to 8 s (784 irreducible k-points) on 4 vCPUs (AMD EPYC), summing to 18 s.", "Together these used 23 vCPU-minutes."]}}